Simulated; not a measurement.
{"formula": "Nb6WRh", "space_group": "Pm-3", "property": "Bader charges", "method": {"name": "r²SCAN, with Bader's analysis of the density", "program": "our DFT code", "known_error": "In our tests on over 100 crystals, our DFT code's and VASP's mean charges of an element differed by 0.01 e in the median, and by about 0.3 e at most, in perchlorates, where our DFT code's match a calculation with all the electrons."}, "notes": ["A Bader charge is not an oxidation state: in a salt it's usually smaller, and in an alloy it also counts how the atoms share the space.", "Our own script averages the atoms' charges, and gives any maximum of the density on a bond between two like atoms of a non-metal or metalloid to those atoms.", "Electrons between the atoms, as in an electride, count as an atom's unless the density has a maximum there.", "The values leave out spin–orbit coupling."], "values": {"mean_charges_e": {"Nb": 0.53, "W": -1.36, "Rh": -1.8}, "mean_basin_volumes_Å3": {"Nb": 15.8, "W": 22.3, "Rh": 21.8}}, "structure": {"cell": {"a": 5.182}, "sites": [["Nb", "6f", 0.2496, 0, 0.5], ["W", "1a", 0, 0, 0], ["Rh", "1b", 0.5, 0.5, 0.5]], "relaxed_in": "r²SCAN", "starting_structure": "a calculated one from the Alexandria database"}, "ground_state": {"method": "r²SCAN", "program": "our DFT code", "energy_above_hull_meV_per_atom": 42, "magnetic_order": "none"}, "run_times": {"this_property": ["Our DFT code, r²SCAN single point with Bader charges (8 atoms, 686 k-points): 47 s on 4 vCPUs (Intel Xeon)."]}}